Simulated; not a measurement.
{"formula": "Pt(NH3)4Cl2·4NH3", "space_group": "P2_1/c", "property": "refractive index and optical absorption", "method": {"name": "r²SCAN with spin–orbit coupling, by independent particles, with the shift that would give HSE06's gap without the coupling, and without excitons, local fields or phonons", "program": "dft", "known_error": "In our tests it missed 15 measured gaps of compounds of Tl, Pb or Bi by 0.4 eV on average, mostly too low, and eight refractive indices were 4% too high."}, "notes": ["Each transition is smeared by 0.1 eV, which limits how well an onset is placed.", "If this gap lies between the filled and the empty d levels of Pt, excitations within that shell can absorb light far below it.", "The onsets rest on HSE06's gap, which is too narrow in such crystals, and leave out excitons, which lower a real edge and so take back much of that error, or reverse it. In our two tests, that gap lay 0.3 and 0.4 eV above the measured edge of absorption.", "The remaining notes are on the crystal's structure and ground state.", "In a crystal of molecules, the gap in r²SCAN+rVV10 was typically 35 to 45% narrower than by G₀W₀ in our tests.", "With spin–orbit coupling a gap in r²SCAN+rVV10 is usually too narrow, so it needn't be nearer the real one than the gap without."], "structure": {"cell": {"a": 7.603, "b": 10.029, "c": 10.464, "beta": 126.28}, "sites": [["Pt", "2a", 0, 0, 0], ["N", "4e", 0.0952, 0.1642, 0.9378], ["N", "4e", 0.1845, 0.5768, 0.9597], ["N", "4e", 0.2639, 0.0189, 0.2321], ["N", "4e", 0.2889, 0.678, 0.3072], ["H", "4e", 0.0365, 0.7192, 0.6534], ["H", "4e", 0.027, 0.6085, 0.8987], ["H", "4e", 0.1856, 0.2275, 0.0323], ["H", "4e", 0.1898, 0.1395, 0.9016], ["H", "4e", 0.205, 0.5035, 0.0347], ["H", "4e", 0.2372, 0.5185, 0.812], ["H", "4e", 0.2791, 0.6546, 0.0287], ["H", "4e", 0.2885, 0.5804, 0.2805], ["H", "4e", 0.3087, 0.1167, 0.2612], ["H", "4e", 0.3483, 0.678, 0.4236], ["H", "4e", 0.3922, 0.5316, 0.7474], ["H", "4e", 0.4044, 0.7232, 0.3018], ["Cl", "4e", 0.3733, 0.1588, 0.7733]], "relaxed_in": "r²SCAN+rVV10", "starting_structure": "a measured one from the Crystallography Open Database"}, "values": {"refractive_index_at_long_wavelengths": 1.6, "electronic_permittivity": 2.56, "refractive_index_at_589_nm": 1.62, "birefringence_at_long_wavelengths": 0.005, "birefringence_at_589_nm": 0.004, "abbe_number": 48, "onset_of_direct_absorption_at_1_per_μm_eV": 5.55, "onset_above_band_gap_eV": 0.42, "onset_of_direct_absorption_at_10_per_μm_eV": 6.3, "direct_absorption_at_589_nm_per_μm": 0, "efficiency_of_an_ideal_solar_cell_0.5_μm_thick_by_direct_absorption_percent": 0.0}, "ground_state": {"method": "r²SCAN+rVV10", "program": "dft", "energy_above_hull_meV_per_atom": 0, "magnetic_order": "none"}, "notes_on_the_results": {"notes": ["Every transition is moved up by 0.99 eV, which without the coupling would make the least direct gap 5.48 eV, as in HSE06. The coupling narrows r²SCAN's least direct gap by 0.35 eV, to 4.14 eV, which the shift makes 5.13 eV. It narrows r²SCAN's band gap by 0.35 eV, and the same change turns the 5.48 eV in HSE06 into 5.13 eV.", "Direct absorption that is under 1 per μm, but can still matter in a thick piece, begins at the least direct gap of 5.13 eV.", "Some polarisation reaches 1 per μm at 5.45 eV, and at 6.09 eV all of them do, a spread of 0.64 eV. The first polarisation lies along a and the last nearly perpendicular to the ab plane, 85° apart.", "Up to 12 eV, the mean ε₂, smoothed by 0.1 eV, has peaks of 1.4 at 7.5 eV, 3.8 at 9.2 eV and 2.5 at 10.5 eV.", "Without the coupling, by the same functional and shift, absorption would reach 1 per μm at 5.86 eV, which is 0.38 eV above its band gap of 5.48 eV; the spread between polarisations would be 0.51 eV; the index at 589 nm would be 1.62; the Abbe number would be 48.4; a film's efficiency would be 0.0%."]}, "run_times": {"this_property": ["r²SCAN single point, 2 runs (70 atoms): 8 s (16 k-points) and 8 s (60 k-points) on 16 vCPUs.", "r²SCAN single point with band energies, 2 runs (70 atoms, 16 k-points): 13 s (bands at 11 k-points) and 28 s (bands at 68 k-points) on 16 vCPUs (Intel Xeon).", "HSE06 single point with band energies (70 atoms, 8 k-points, bands at 4 k-points): 45 s on 16 vCPUs (Intel Xeon).", "r²SCAN+SOC single point with band energies (70 atoms, 16 k-points, with a search for the band edges over many further k-points): 40 s on 16 vCPUs (Intel Xeon).", "r²SCAN+SOC single point with independent-particle optics (70 atoms, 45 k-points, 360-point k-mesh for the optics, 534 bands): 26 min on 16 vCPUs (Intel Xeon).", "r²SCAN single point with independent-particle optics, 2 runs (70 atoms, 267 bands): 59 s (36 k-points, k·p interpolation between the k-points) and 2.1 min (45 k-points, 360-point k-mesh for the optics) on 16 vCPUs (Intel Xeon).", "Together these used 8.3 vCPU-hours."]}}